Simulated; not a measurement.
{"material": "amorphous SiO₂/largely crystalline HfO₂ with an oxide layer of 75% Pm and 25% Lu", "family": "dipole layers between amorphous silica and largely crystalline hafnia", "design": {"dopant": "Pm", "codopant": "Lu", "share": 25}, "added_cations_1e14_per_cm2": {"Lu": 1.81, "Pm": 5.44}, "method": "Learned potentials made this structure. NEP89 quenched the two films, and PET-MAD relaxed them, and then, with every mass set to 25 u, melted the middle of the stack at 5000 K, held it at 3200 K for 4.5 ps, cooled it to 1400 K in 9 ps and then to 100 K, and relaxed it. r²SCAN in our DFT code at 500 eV (PAW, Γ point, dipole correction) then relaxed it for up to 12 steps, towards 0.12 eV/Å. Atoms tagged 0 stayed where the potentials put them, and those tagged 2 moved as one body. The undoped stacks' and crystalline oxides' values were calculated beforehand in our DFT code, with the same PAW files. A threshold shift is the vacuum step of a blank, which is the same stack with a layer of HfO₂, less this stack's. The learned potential is poor for open 4f shells, so it melted La in place of Pm, and only the DFT relaxation tells the two apart. There Pm is trivalent, with its 4f electrons held in the core, so their levels are left out of the gap.", "check_against_measurements": "This method missed its check: for six elements, differences between mean shifts were 0.32 V off, where 0.25 was allowed and predicting no change gives 0.44. That supports a large change's direction, and not its size. The other quantities are unchecked. No measured shift was compared for Lu. No measured shift was compared for Pm.", "limits": "There is no silicon channel, gate metal or fixed charge, and the layer was put at the interface by hand. The potentials have no explicit long-range electrostatics. PET-MAD's energies favour large dipoles more than r²SCAN's do, so it probably exaggerates differences between layers. The slab's free faces can set its gap. The melt's height is fixed by an assumed volume for each oxide, which the added thickness mostly repeats.", "note": "This is one small glass. Its step scatters from glass to glass by 0.6 to 1.2 V, depending on the layer, so only the mean of many is a prediction. A state's shares are as our DFT code divides it among the atoms, and another division would give other shares.", "caution": "Some of these results are doubtful; see the notes after them.", "zero_of_the_shifts": "The blank only adds HfO₂ to HfO₂, which should shift nothing, yet its vacuum step lies 0.26 ± 0.05 V from that of the stack with no layer, for an unknown cause. So the zero of these shifts is unsure by about that much, and those from the blank were mostly more negative than the measured ones.", "threshold_shift_of_all_cells_V": {"mean": -0.465, "standard_error": 0.071, "cells": 128, "mean_from_the_stack_with_no_layer": -0.201}, "r2SCAN": {"vacuum_step_hafnia_less_silica_eV": -0.814, "slab_gap_eV": 4.3, "highest_filled_state_shares": {"O": 0.93, "Si": 0.0, "Hf": 0.02, "Pm": 0.03, "Lu": 0.02}, "lowest_empty_state_shares": {"O": 0.39, "Si": 0.0, "Hf": 0.6, "Pm": 0.0, "Lu": 0.0}, "threshold_shift_V": -0.193, "largest_force_left_eV_per_angstrom": 0.083, "dopants": {"Lu": {"effective_coordination_number": 5.8, "oxygen_bond_angstrom": 2.204, "share_of_its_oxygens_on_Si": 0.5, "share_of_its_oxygens_on_Hf": 0.5}, "Pm": {"effective_coordination_number": 4.83, "oxygen_bond_angstrom": 2.335, "share_of_its_oxygens_on_Si": 0.62, "share_of_its_oxygens_on_Hf": 0.54}}, "Si_O_Si_bridges": 39, "oxygens_on_one_Si": 18, "O_O_bonds": 0}, "structure_from_the_learned_potentials": {"cell_angstrom": [10.5, 10.5, 29.0], "elements": "O Si O Si O O O O O O Si O Si O O O O Si O Si O O O Si O O Si O O O O Si Si Si O O Si O Si O O O O O O O Si Si Si O Si O Si Si O Si O O O O Si O Si Si O O O O O O Si O O Hf O O Hf Hf Hf Hf O Hf O O Hf O Hf Hf Hf Hf O Hf O O O Hf O O Hf Hf O O O O O O O O O O O Hf Hf O O O O O Hf O Hf Hf O Hf Hf O O O Hf O O O O O O O Hf O O O O O O O Pm Pm Pm O Lu O O O O O O Pm Lu O Pm O Pm O O O", "tags": "01110011101001001010010001100110000011100011000111010000011110111111101121121222211212222111122112211222212212121121222121121112222112111112121111111111111111111111", "positions_angstrom": [[3.092, 1.121, 7.408], [7.762, 7.1, 13.172], [5.448, 5.77, 9.466], [8.153, 8.406, 10.537], [2.183, 6.984, 5.616], [3.866, 6.94, 7.657], [1.996, 3.878, 11.363], [7.736, 7.167, 11.481], [1.256, 10.357, 14.107], [9.058, 6.115, 8.326], [3.58, 10.443, 10.604], [5.565, 9.463, 7.249], [1.804, 0.98, 8.373], [2.027, 6.379, 12.373], [3.583, 2.873, 5.594], [0.832, 9.074, 6.255], [9.641, 8.107, 9.87], [8.568, 6.41, 6.815], [2.423, 10.336, 9.416], [7.041, 9.083, 7.811], [3.903, 4.361, 7.891], [7.167, 5.619, 13.578], [1.005, 6.893, 7.928], [4.42, 4.039, 6.376], [9.868, 6.897, 5.926], [7.817, 9.819, 11.375], [6.64, 0.474, 10.983], [9.535, 0.22, 5.247], [8.294, 2.97, 7.876], [1.568, 2.298, 9.285], [5.213, 0.171, 10.224], [8.001, 0.454, 5.78], [0.483, 0.132, 5.982], [3.167, 1.306, 5.802], [6.786, 10.088, 5.042], [8.024, 4.979, 6.193], [1.784, 5.484, 11.074], [5.845, 3.09, 9.284], [7.011, 4.266, 14.512], [7.524, 7.674, 7.057], [7.779, 2.079, 5.601], [0.487, 0.898, 7.428], [7.073, 8.695, 9.353], [5.567, 3.526, 14.266], [7.997, 10.326, 7.309], [5.934, 3.531, 6.583], [3.774, 6.914, 6.013], [7.481, 2.86, 9.315], [1.617, 1.299, 14.732], [9.224, 7.498, 13.676], [7.532, 3.424, 6.525], [5.137, 4.351, 11.609], [3.947, 5.738, 8.764], [5.308, 9.598, 5.652], [4.627, 8.132, 5.301], [0.841, 7.464, 6.404], [4.285, 0.281, 5.235], [7.664, 1.448, 10.103], [6.241, 1.159, 12.408], [6.496, 8.081, 13.511], [1.693, 2.333, 10.904], [4.343, 5.45, 5.548], [10.314, 6.761, 9.12], [5.985, 4.44, 10.255], [7.645, 4.188, 10.311], [0.394, 5.797, 10.279], [8.222, 3.238, 14.115], [2.957, 5.921, 10.004], [0.423, 1.713, 11.591], [1.712, 0.873, 5.17], [8.842, 9.953, 16.361], [3.136, 1.472, 11.251], [3.75, 3.111, 21.952], [6.388, 8.187, 18.016], [2.519, 3.219, 18.329], [8.95, 8.358, 23.906], [1.17, 8.536, 17.978], [10.247, 3.107, 23.534], [2.336, 8.359, 22.433], [4.999, 3.107, 23.536], [6.47, 10.107, 22.144], [6.5, 1.447, 18.201], [5.104, 6.494, 17.911], [8.999, 6.606, 21.948], [8.774, 10.179, 19.66], [8.95, 1.36, 23.906], [10.247, 6.606, 23.534], [10.248, 10.106, 23.535], [7.584, 1.357, 22.431], [1.264, 5.056, 18.547], [2.573, 8.342, 20.33], [3.966, 3.172, 19.799], [3.699, 7.761, 14.346], [8.999, 10.106, 21.949], [3.701, 8.36, 23.91], [3.705, 7.047, 16.285], [10.413, 2.374, 18.731], [3.7, 4.864, 23.91], [2.334, 4.86, 22.435], [3.931, 6.587, 19.793], [2.593, 6.636, 18.221], [0.891, 4.857, 23.956], [3.7, 1.36, 23.909], [8.95, 4.859, 23.907], [1.222, 6.609, 22.145], [0.208, 10.118, 19.072], [9.0, 3.107, 21.948], [6.144, 8.356, 23.954], [10.287, 4.815, 19.894], [6.472, 3.107, 22.145], [0.131, 7.059, 18.81], [4.998, 10.106, 23.535], [1.52, 1.27, 18.45], [7.746, 6.671, 18.29], [6.143, 1.357, 23.957], [8.547, 0.173, 14.926], [1.221, 3.107, 22.147], [1.222, 10.109, 22.146], [7.585, 4.857, 22.431], [7.99, 1.413, 20.298], [2.334, 1.358, 22.435], [9.007, 6.515, 19.83], [8.216, 8.355, 20.298], [7.584, 8.358, 22.431], [3.871, 9.966, 19.88], [2.556, 4.896, 20.301], [4.984, 1.231, 19.653], [3.75, 10.108, 21.951], [4.998, 6.606, 23.534], [6.47, 6.607, 22.144], [3.75, 6.61, 21.95], [7.782, 4.853, 20.272], [8.646, 0.605, 17.537], [0.892, 8.358, 23.958], [7.826, 3.083, 18.26], [2.5, 1.335, 20.256], [9.028, 3.205, 19.877], [5.056, 4.888, 19.979], [3.64, 5.197, 15.754], [0.892, 1.356, 23.958], [1.848, 7.853, 16.21], [6.143, 4.856, 23.956], [5.084, 8.343, 19.708], [2.693, 9.997, 18.233], [6.012, 9.853, 14.911], [9.212, 1.428, 13.02], [4.407, 7.146, 12.408], [5.016, 8.667, 16.617], [6.515, 4.874, 18.247], [7.601, 8.89, 16.471], [5.76, 1.135, 16.436], [3.049, 1.929, 14.136], [10.254, 9.189, 16.575], [1.813, 1.403, 16.396], [3.57, 9.19, 11.584], [0.987, 8.115, 14.11], [4.593, 2.588, 12.669], [6.86, 10.006, 18.832], [3.933, 3.055, 16.13], [0.316, 4.646, 16.922], [9.398, 3.083, 16.289], [5.202, 3.154, 18.117], [0.32, 2.262, 14.499], [7.192, 4.556, 16.097]]}, "structure_after_r2SCAN": {"cell_angstrom": [10.5, 10.5, 29.0], "elements": "O Si O Si O O O O O O Si O Si O O O O Si O Si O O O Si O O Si O O O O Si Si Si O O Si O Si O O O O O O O Si Si Si O Si O Si Si O Si O O O O Si O Si Si O O O O O O Si O O Hf O O Hf Hf Hf Hf O Hf O O Hf O Hf Hf Hf Hf O Hf O O O Hf O O Hf Hf O O O O O O O O O O O Hf Hf O O O O O Hf O Hf Hf O Hf Hf O O O Hf O O O O O O O Hf O O O O O O O Pm Pm Pm O Lu O O O O O O Pm Lu O Pm O Pm O O O", "tags": "01110011101001001010010001100110000011100011000111010000011110111111101121121222211212222111122112211222212212121121222121121112222112111112121111111111111111111111", "positions_angstrom": [[3.092, 1.121, 7.408], [7.821, 7.079, 13.06], [5.465, 5.794, 9.421], [8.216, 8.424, 10.496], [2.183, 6.984, 5.616], [3.866, 6.94, 7.657], [2.013, 3.889, 11.344], [7.825, 7.142, 11.373], [1.434, 10.314, 13.962], [9.058, 6.115, 8.326], [3.652, 10.471, 10.542], [5.565, 9.463, 7.249], [1.804, 0.98, 8.373], [2.007, 6.427, 12.323], [3.583, 2.873, 5.594], [0.832, 9.074, 6.255], [9.693, 8.148, 9.802], [8.568, 6.41, 6.815], [2.45, 10.339, 9.399], [7.041, 9.083, 7.811], [3.903, 4.361, 7.891], [7.298, 5.57, 13.44], [1.005, 6.893, 7.928], [4.42, 4.039, 6.376], [9.868, 6.897, 5.926], [7.906, 9.837, 11.339], [6.702, 0.476, 10.979], [9.535, 0.22, 5.247], [8.294, 2.97, 7.876], [1.598, 2.314, 9.262], [5.291, 0.226, 10.172], [8.001, 0.454, 5.78], [0.483, 0.132, 5.982], [3.167, 1.306, 5.802], [6.786, 10.088, 5.042], [8.024, 4.979, 6.193], [1.777, 5.488, 11.058], [5.864, 3.105, 9.309], [7.141, 4.238, 14.383], [7.524, 7.674, 7.057], [7.779, 2.079, 5.601], [0.487, 0.898, 7.428], [7.094, 8.717, 9.35], [5.678, 3.512, 14.222], [7.997, 10.326, 7.309], [5.934, 3.531, 6.583], [3.774, 6.914, 6.013], [7.505, 2.893, 9.331], [1.712, 1.267, 14.593], [9.266, 7.542, 13.568], [7.532, 3.424, 6.525], [5.155, 4.431, 11.589], [3.947, 5.738, 8.764], [5.308, 9.598, 5.652], [4.627, 8.132, 5.301], [0.841, 7.464, 6.404], [4.285, 0.281, 5.235], [7.723, 1.509, 10.16], [6.286, 1.084, 12.433], [6.481, 7.998, 13.344], [1.746, 2.336, 10.883], [4.343, 5.45, 5.548], [10.321, 6.759, 9.108], [6.01, 4.489, 10.242], [7.667, 4.25, 10.279], [0.391, 5.779, 10.252], [8.329, 3.188, 13.975], [2.974, 5.932, 10.008], [0.495, 1.675, 11.559], [1.712, 0.873, 5.17], [8.977, 9.963, 16.115], [3.21, 1.492, 11.188], [3.896, 3.13, 21.731], [6.496, 8.196, 17.77], [2.658, 3.223, 18.099], [9.097, 8.376, 23.685], [1.304, 8.548, 17.794], [10.394, 3.125, 23.314], [2.482, 8.378, 22.213], [5.146, 3.126, 23.315], [6.617, 10.126, 21.923], [6.618, 1.452, 17.929], [5.223, 6.503, 17.716], [9.146, 6.625, 21.728], [8.887, 10.195, 19.443], [9.096, 1.378, 23.685], [10.393, 6.625, 23.313], [10.395, 10.125, 23.314], [7.731, 1.376, 22.21], [1.387, 5.074, 18.317], [2.7, 8.361, 20.116], [4.097, 3.186, 19.572], [3.638, 7.688, 14.175], [9.146, 10.124, 21.728], [3.848, 8.379, 23.689], [3.791, 7.003, 16.09], [10.531, 2.389, 18.478], [3.847, 4.882, 23.69], [2.481, 4.879, 22.214], [4.068, 6.6, 19.579], [2.717, 6.665, 18.036], [1.038, 4.876, 23.736], [3.847, 1.379, 23.688], [9.097, 4.877, 23.686], [1.368, 6.628, 21.925], [0.314, 10.146, 18.846], [9.147, 3.126, 21.727], [6.29, 8.375, 23.734], [10.409, 4.827, 19.659], [6.619, 3.125, 21.925], [0.251, 7.069, 18.595], [5.145, 10.125, 23.315], [1.636, 1.281, 18.244], [7.865, 6.702, 18.088], [6.289, 1.375, 23.736], [8.604, 0.072, 14.642], [1.368, 3.126, 21.926], [1.368, 10.128, 21.925], [7.732, 4.876, 22.21], [8.129, 1.425, 20.083], [2.48, 1.377, 22.214], [9.135, 6.536, 19.609], [8.352, 8.378, 20.088], [7.731, 8.376, 22.21], [4.002, 9.989, 19.663], [2.687, 4.907, 20.073], [5.118, 1.234, 19.413], [3.896, 10.127, 21.73], [5.144, 6.625, 23.314], [6.617, 6.625, 21.923], [3.897, 6.629, 21.73], [7.915, 4.864, 20.047], [8.754, 0.669, 17.228], [1.039, 8.376, 23.738], [7.959, 3.081, 18.041], [2.63, 1.358, 20.04], [9.162, 3.219, 19.651], [5.186, 4.891, 19.774], [3.74, 5.128, 15.683], [1.039, 1.375, 23.738], [1.909, 7.788, 16.052], [6.289, 4.875, 23.736], [5.207, 8.378, 19.465], [2.818, 10.001, 18.029], [6.243, 9.83, 14.721], [9.278, 1.438, 12.937], [4.367, 7.181, 12.27], [5.168, 8.61, 16.316], [6.65, 4.885, 18.042], [7.749, 8.89, 16.265], [5.823, 1.117, 16.196], [3.087, 2.006, 13.988], [10.402, 9.239, 16.337], [2.032, 1.387, 16.225], [3.688, 9.187, 11.474], [1.05, 8.113, 14.031], [4.674, 2.607, 12.622], [7.004, 10.02, 18.579], [4.007, 2.984, 15.996], [0.426, 4.647, 16.715], [9.469, 3.132, 16.138], [5.327, 3.159, 17.879], [0.329, 2.134, 14.462], [7.433, 4.559, 15.942]]}, "notes_on_the_results": {"known_limit": "Where our DFT code holds a lanthanide's 4f shell in the core, it uses pslibrary's PAW files with an added f projector. That projector was set by agreement with VASP, so a repeat in VASP isn't wholly independent. "}, "run_times": ["melt and quench of 2 cells with the learned potential PET-MAD, 64 runs (164 atoms): 3,929 to 6,379 s each on 4 vCPUs (AMD EPYC).", "r²SCAN relaxation in our DFT code, 128 runs (164 atoms): 197 to 1,053 s each on 16 vCPUs (AMD EPYC, Intel Xeon).", "HSE06 single point in our DFT code, 4 runs (164 atoms): 778 to 956 s each on 16 vCPUs (AMD EPYC, Intel Xeon)."]}